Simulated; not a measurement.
{"formula": "Pt9Ga3B4", "space_group": "P-62c", "property": "vacancy", "of": {"defect": "B vacancy", "site": ["B", "2c", "1/3", "2/3", 0.25], "charge": 0}, "method": {"name": "r²SCAN supercell, relaxed in a fixed cell", "program": "dft", "known_error": "In 25 pure metals the vacancy's energy was 0.3 eV from the measured one on average and up to 1.1 eV off; no alloy or metallic compound was checked, and of magnetic compounds only two oxides, whose O vacancies were 0.3 and 0.9 eV too high."}, "notes": ["It is in a supercell of 96 atoms that repeats every 10.9 Å.", "In the compound the chemical potential of B is at most its element's, and wherever it is lower, the vacancy costs less by as much.", "An element's sites are numbered in the order in which the structure lists them.", "The values leave out spin–orbit coupling."], "values": {"formation_energy_with_its_atom_put_in_its_element_eV": 0.44, "the_same_with_no_atom_moved_eV": 0.83, "element_as": "α-rhombohedral B (space group R-3m)", "change_of_net_moment_muB": 0.0}, "structure": {"cell": {"a": 8.729, "c": 6.54}, "sites": [["Pt", "6h", 0.1852, 0.0073, 0.25], ["Pt", "12i", 0.1847, 0.7252, 0.0223], ["Ga", "6h", 0.4929, 0.0574, 0.25], ["B", "2c", "1/3", "2/3", 0.25], ["B", "6g", 0.8199, 0, 0]], "relaxed_in": "r²SCAN", "starting_structure": "a measured one from the Crystallography Open Database"}, "ground_state": {"method": "r²SCAN", "program": "dft", "energy_above_hull_meV_per_atom": 0, "magnetic_order": "none"}, "notes_on_the_results": {"notes": ["Of the sites that DFT relaxed, the cheapest is B1.", "Relaxing moves the nearest atoms: 6 Pt by 0.01 Å inwards.", "A learned potential (PET-OMat) gave DFT its first guesses, and found no other low minimum by pushing the atoms around this vacancy. Also relaxed: B2, 0.01 eV higher (its largest move is B's 0.09 Å)."]}, "run_times": {"this_property": ["The learned potential PET-OMat, relaxations of a supercell with a vacancy (95 atoms, 2 defect positions): 73 s on 16 vCPUs (AMD EPYC).", "r²SCAN relaxation in a fixed cell, 3 runs (3×3×3 k-mesh): from 2.8 min (95 atoms, 5 steps) to 5.2 min (96 atoms, 4 steps) on 16 vCPUs (Intel Xeon), summing to 11 min.", "r²SCAN single point, 9 runs: from 62 s (95 atoms, 3×3×3 k-mesh) to 6.0 min (95 atoms, 112 k-points) on 16 vCPUs, summing to 33 min.", "r²SCAN single point (32 atoms, 81 k-points): 66 s on 4 vCPUs (Intel Xeon).", "Together these used 12 vCPU-hours.", "Its runs, timed or not, include those on the perfect crystal, but not any shared ones behind its element's energy."]}}